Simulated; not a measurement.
{"formula": "SmTbCF2", "space_group": "P3m1", "property": "band gap", "method": {"name": "HSE06, without phonons or spin–orbit coupling", "program": "our DFT code", "known_error": "In our tests on six semiconductors with 4f electrons in the core, HSE06's gap was narrower than the measured one, mostly an edge of absorption, by 0.35 eV on average and by up to 0.6."}, "notes": ["Real 4f levels can lie within the gap, and absorb light below it.", "The remaining notes are on the crystal's structure and ground state.", "Sm and Tb are calculated as trivalent, with their 4f electrons held in the core, so those moments and levels are left out. Their PAW files are pslibrary's, regenerated with an added f projector that was set by agreement with VASP."], "values": {"band_gap_eV": 1.77, "gap_type": "indirect", "valence_top_at": "A", "conduction_bottom_at": "M", "least_direct_gap_eV": 1.88, "least_direct_gap_at": "M"}, "structure": {"cell": {"a": 3.729, "c": 6.397}, "sites": [["Sm", "1a", 0, 0, 0], ["Tb", "1b", "1/3", "2/3", 0.4328], ["C", "1c", "2/3", "1/3", 0.2175], ["F", "1a", 0, 0, 0.5948], ["F", "1b", "1/3", "2/3", 0.817]], "relaxed_in": "r²SCAN", "starting_structure": "a calculated one from the Open Quantum Materials Database"}, "ground_state": {"method": "r²SCAN", "program": "our DFT code", "energy_above_hull_meV_per_atom": 3, "band_gap_eV": 1.28, "magnetic_order_without_4f_moments": "none"}, "notes_on_the_results": {"notes": ["The remaining notes are on the crystal's structure and ground state.", "Sm's empty 4f level may really lie below the conduction band, and narrow the gap. Tb's filled 4f level can really lie above the anions' bands, and narrow the gap greatly. Tb₂O₃'s measured optical gap is 3.8 eV (quoted by Gillen et al., arXiv:1208.0503), while in our test HSE06 gave 5.1 with Tb's 4f shell frozen. Sm is really divalent in salts such as its diiodide, but is held trivalent here. So this crystal may really lie above a mixture that holds Sm²⁺."]}, "run_times": {"this_property": ["Our DFT code, HSE06 single point with band energies (5 atoms, 243 k-points, bands at 6 k-points): 92 s on 16 vCPUs (Intel Xeon)."]}}